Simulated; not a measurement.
{"material": "Hf₂Si on 6H-SiC(000-1)", "family": "contacts to silicon carbide", "design": {"semiconductor": "6H-SiC", "face": "(000-1)", "contact": "Hf2Si"}, "name": "Hf₂Si on 6H-SiC(000-1)", "semiconductor": "6H-SiC", "semiconductor_face": "(000-1)", "contact": "Hf2Si", "contact_structure": "CuAl₂ type", "contact_space_group": "I4/mcm", "spin": "none, so any magnetic order is left out", "terminating_element": null, "segregated_element": null, "method": "Periodic cells of alternating semiconductor and contact, each with two interfaces and its own orientation of the contact, which takes the strain. The learned potential PET-MAD chose each cell's endings and arrangement. Our DFT code then relaxed all but the semiconductor's middle in r²SCAN (PAW, 480 eV). A barrier joins r²SCAN's Fermi level to the bulk's HSE06 band edges through the electrostatic potential in that middle, with spin–orbit coupling in the valence edge. It is the named face's, and the interface energy is the mean of that face's and the opposite one's. The interface energy is against the bulk semiconductor and the strained contact, whose strain energy is the learned potential's, at the chemical potentials given, which are in the middle of any range that is left free, and against the pure element for any added atoms. That with no reservoir has each cell at the potentials that favour it least, of those that the two crystals allow. A relaxation has settled once its forces are under 0.12 eV/Å and the next step promises under 0.03 eV, or once they are under 0.35 eV/Å and two steps have gained under 0.03 eV.", "check_against_measurements": {"summary": "This method failed its comparison with measurements on such contacts. Against 8 published barriers of cleanly laid or reacted contacts on bare 6H-SiC, it was 0.39 eV off (root mean square), and 0.18 eV too high on average. Seven more, on oxygen-covered 3C-SiC, were 0.71 eV too low. Over all 15, the difference between two contacts was 0.51 eV off, which is worse than the 0.41 eV of predicting none, and had the right sign in only 12 of 23 pairs that differ by 0.2 eV or more. Most compounds, and interface energies, are unchecked. The calculated gaps are 0.11 to 0.14 eV under the measured ones in Hara's thesis (Kyoto University). So these values are this method's, and aren't known to be a real contact's.", "properties": {}}, "notes": ["on this polar face the barrier is rough, as the potential's slope in the semiconductor's middle is followed in a straight line to the face", "every interface is clean and at 0 K; the search lets the outer 3 to 4 Å of each crystal mix, which for a reactive metal can take up most or all of the contact, as that may be only 11 Å thick", "the search is short and can miss the lowest arrangement, and the barriers have no image lowering or band bending", "the k-mesh is shifted to leave out the zone's centre, so states at a band's very edge aren't sampled; a negative barrier means that the Fermi level lies in the band, and its size is rough", "VASP supplied the band edges' small steps from the k-mesh to the true extrema, and the spin–orbit shift", "the search could add or remove outer atoms, so the element that meets the contact needn't be the one that usually ends this face"], "electron_barrier_eV": 0.81, "hole_barrier_eV": 2.1, "hse06_band_gap_eV": 2.91, "interface_energy_J_per_m2": 1.6, "interface_energy_with_no_reservoir_J_per_m2": 1.74, "values_are": "means over the cells", "cells_without_a_result": 0, "barrier_standard_error_eV": 0.19, "barrier_standard_error_is": "from the 0.27 eV by which such a contact's cells usually scatter", "chemical_potentials_against_the_elements_eV": {"Si": -0.36, "C": -0.36, "Hf": -1.01}, "cells": [{"contact_face": "(110)", "contact_strains_percent": [3.0, -0.5], "area_angstrom2": 24.6, "formula": "C27Hf14Si33", "electron_barrier_eV": 0.75, "hole_barrier_eV": 2.15, "interface_energy_J_per_m2": 1.56, "rough_electron_barrier_at_the_opposite_face_eV": 1.1, "k_mesh": [6, 6, 1], "largest_force_eV_per_angstrom": 0.095, "relaxation_settled": true, "thickest_mixed_layer_angstrom": 0.0, "contact_atoms": 20, "contact_atoms_over_3.6_angstrom_from_the_semiconductors": 14, "structure_from_the_learned_potential": {"lattice_angstrom": [[4.615, 2.664, 0.0], [-4.615, 2.664, 0.0], [0.766, -0.445, 37.969]], "species": ["Hf", "Si", "Si", "Hf", "Hf", "Hf", "Si", "Si", "Si", "C", "C", "C", "Si", "Si", "Si", "C", "C", "C", "Si", "Si", "Si", "C", "C", "C", "Si", "Si", "Si", "C", "C", "C", "Si", "Si", "Si", "C", "C", "C", "Si", "Si", "Si", "C", "C", "C", "Si", "Si", "Si", "C", "C", "C", "Si", "Si", "Si", "C", "C", "C", "Si", "Si", "Si", "C", "C", "C", "Hf", "Hf", "Hf", "Si", "Si", "Hf", "Hf", "Hf", "Hf", "Si", "Si", "Hf", "Hf", "Hf"], "cartesian_positions_angstrom": [[-0.762, 2.221, -15.367], [1.542, 3.559, -14.598], [-0.764, 4.887, -14.598], [-3.076, 3.56, -13.402], [-1.512, 0.927, -12.384], [-0.016, 3.515, -12.382], [3.022, 1.752, -10.378], [-3.081, 1.84, -10.381], [0.052, 1.749, -10.356], [3.074, 3.555, -9.804], [-0.002, 3.559, -9.804], [-3.074, 3.554, -9.68], [-0.001, 3.558, -7.889], [3.075, 3.554, -7.889], [-3.075, 3.554, -7.823], [-0.009, 5.327, -7.256], [-1.528, 2.66, -7.256], [1.537, 2.678, -7.257], [-1.531, 2.662, -5.35], [-0.004, -0.002, -5.35], [1.54, 2.671, -5.35], [1.54, 0.888, -4.731], [-1.538, 0.889, -4.722], [0.002, 3.553, -4.722], [1.538, 0.888, -2.831], [-1.538, 0.888, -2.831], [0.0, 3.553, -2.831], [0.0, 1.776, -2.204], [1.538, 4.441, -2.204], [-1.538, 4.441, -2.204], [0.0, 1.776, -0.317], [1.538, 4.441, -0.317], [-1.538, 4.441, -0.317], [-1.538, 2.664, 0.307], [0.0, 0.0, 0.307], [1.538, 2.664, 0.307], [-1.538, 2.664, 2.2], [0.0, 0.0, 2.2], [1.538, 2.664, 2.2], [0.0, 1.776, 2.831], [1.538, 4.441, 2.831], [-1.538, 4.441, 2.831], [0.0, 1.774, 4.716], [1.538, 4.439, 4.715], [-1.538, 4.439, 4.715], [1.54, 0.886, 5.35], [-1.54, 0.886, 5.349], [-0.0, 3.55, 5.349], [-0.0, 3.552, 7.226], [-1.54, 0.883, 7.226], [-3.075, 3.548, 7.228], [-1.534, 2.658, 7.855], [-0.001, 0.0, 7.856], [1.534, 2.66, 7.855], [-1.493, 2.636, 9.74], [1.493, 2.64, 9.742], [-0.004, 0.048, 9.743], [-3.055, 3.537, 10.39], [0.001, 3.583, 10.405], [3.049, 3.532, 10.406], [-3.066, 1.803, 12.002], [-1.557, 4.416, 12.005], [0.006, 1.776, 13.231], [0.004, 4.441, 14.202], [2.31, 3.11, 14.203], [-2.302, 3.109, 14.985], [-0.724, 0.518, 16.488], [0.729, 3.033, 16.488], [-2.306, 3.11, 17.943], [2.31, 3.111, 18.791], [0.002, 4.442, 18.791], [0.002, 1.777, 19.66], [-3.034, 1.85, 21.096], [-1.578, 4.369, 21.097]]}, "structure_relaxed_in_r2scan": {"lattice_angstrom": [[4.615, 2.664, 0.0], [-4.615, 2.664, 0.0], [0.787, -0.448, 37.932]], "species": ["Hf", "Si", "Si", "Hf", "Hf", "Hf", "Si", "Si", "Si", "C", "C", "C", "Si", "Si", "Si", "C", "C", "C", "Si", "Si", "Si", "C", "C", "C", "Si", "Si", "Si", "C", "C", "C", "Si", "Si", "Si", "C", "C", "C", "Si", "Si", "Si", "C", "C", "C", "Si", "Si", "Si", "C", "C", "C", "Si", "Si", "Si", "C", "C", "C", "Si", "Si", "Si", "C", "C", "C", "Hf", "Hf", "Hf", "Si", "Si", "Hf", "Hf", "Hf", "Hf", "Si", "Si", "Hf", "Hf", "Hf"], "cartesian_positions_angstrom": [[-0.759, 2.215, -15.368], [1.548, 3.542, -14.573], [-0.764, 4.884, -14.577], [-3.065, 3.542, -13.419], [-1.502, 0.931, -12.361], [-0.031, 3.515, -12.362], [3.01, 1.746, -10.394], [-3.08, 1.856, -10.402], [0.064, 1.745, -10.363], [3.074, 3.558, -9.796], [-0.001, 3.56, -9.796], [-3.075, 3.555, -9.665], [-0.001, 3.559, -7.89], [3.074, 3.557, -7.891], [-3.076, 3.556, -7.822], [-0.01, 5.329, -7.246], [-1.529, 2.663, -7.245], [1.537, 2.679, -7.246], [-1.532, 2.663, -5.351], [-0.006, -0.0, -5.351], [1.537, 2.673, -5.351], [1.538, 0.89, -4.725], [-1.54, 0.89, -4.716], [-0.0, 3.555, -4.716], [1.538, 0.888, -2.831], [-1.538, 0.888, -2.831], [0.0, 3.553, -2.831], [0.0, 1.776, -2.204], [1.538, 4.441, -2.204], [-1.538, 4.441, -2.204], [0.0, 1.776, -0.317], [1.538, 4.441, -0.317], [-1.538, 4.441, -0.317], [-1.538, 2.664, 0.307], [0.0, 0.0, 0.307], [1.538, 2.664, 0.307], [-1.538, 2.664, 2.2], [0.0, 0.0, 2.2], [1.538, 2.664, 2.2], [0.0, 1.776, 2.831], [1.538, 4.441, 2.831], [-1.538, 4.441, 2.831], [-0.004, 1.778, 4.718], [1.534, 4.443, 4.715], [-1.542, 4.442, 4.715], [1.536, 0.889, 5.347], [-1.545, 0.89, 5.348], [-0.005, 3.556, 5.348], [-0.008, 3.56, 7.233], [-1.55, 0.89, 7.233], [-3.085, 3.556, 7.229], [-1.545, 2.667, 7.86], [-0.008, 0.012, 7.854], [1.523, 2.664, 7.855], [-1.496, 2.638, 9.753], [1.491, 2.645, 9.748], [-0.008, 0.045, 9.747], [-3.067, 3.544, 10.412], [-0.001, 3.594, 10.382], [3.04, 3.529, 10.383], [-3.03, 1.781, 12.009], [-1.531, 4.397, 12.009], [0.038, 1.757, 13.335], [0.024, 4.43, 14.204], [2.336, 3.091, 14.207], [-2.286, 3.095, 14.971], [-0.684, 0.51, 16.477], [0.754, 3.012, 16.479], [-2.278, 3.097, 17.928], [2.335, 3.098, 18.776], [0.029, 4.428, 18.773], [0.031, 1.762, 19.648], [-3.012, 1.843, 21.072], [-1.556, 4.354, 21.069]]}}, {"contact_face": "(112)", "contact_strains_percent": [0.4, -0.5], "area_angstrom2": 49.2, "formula": "C54Hf22Si68", "electron_barrier_eV": 0.87, "hole_barrier_eV": 2.04, "interface_energy_J_per_m2": 1.63, "rough_electron_barrier_at_the_opposite_face_eV": 0.86, "k_mesh": [6, 4, 1], "largest_force_eV_per_angstrom": 0.065, "relaxation_settled": true, "thickest_mixed_layer_angstrom": 0.1, "contact_atoms": 34, "contact_atoms_over_3.6_angstrom_from_the_semiconductors": 19, "structure_from_the_learned_potential": {"lattice_angstrom": [[4.615, 2.664, 0.0], [-4.615, 7.993, 0.0], [-0.112, 1.705, 36.047]], "species": ["Hf", "Hf", "Si", "Si", "Hf", "Hf", "Si", "Si", "Si", "Hf", "Hf", "Si", "Si", "Si", "Si", "Si", "Si", "C", "C", "C", "C", "C", "C", "Si", "Si", "Si", "Si", "Si", "Si", "C", "C", "C", "C", "C", "C", "Si", "Si", "Si", "Si", "Si", "Si", "C", "C", "C", "C", "C", "C", "Si", "Si", "Si", "Si", "Si", "Si", "C", "C", "C", "C", "C", "C", "Si", "Si", "Si", "Si", "Si", "Si", "C", "C", "C", "C", "C", "C", "Si", "Si", "Si", "Si", "Si", "Si", "C", "C", "C", "C", "C", "C", "Si", "Si", "Si", "Si", "Si", "Si", "C", "C", "C", "C", "C", "C", "Si", "Si", "Si", "Si", "Si", "Si", "C", "C", "C", "C", "C", "C", "Si", "Si", "Si", "Si", "Si", "Si", "C", "C", "C", "C", "C", "C", "Hf", "Hf", "Si", "Si", "Si", "Hf", "Hf", "Si", "Si", "Hf", "Hf", "Hf", "Hf", "Si", "Si", "Hf", "Hf", "Hf", "Hf", "Si", "Si", "Hf", "Hf", "Hf", "Hf"], "cartesian_positions_angstrom": [[0.385, 0.291, -14.886], [-1.097, 2.859, -14.89], [-1.527, 8.92, -14.842], [0.808, 4.88, -14.842], [-1.557, 6.21, -14.144], [2.058, 2.966, -13.173], [-0.437, 4.271, -12.629], [-2.678, 8.145, -12.625], [-0.254, 1.642, -12.589], [-0.028, 8.901, -12.539], [1.545, 6.186, -12.54], [-0.003, 7.104, -10.464], [1.554, 4.339, -10.414], [2.996, 1.842, -10.418], [-3.048, 7.174, -10.383], [-1.469, 4.437, -10.385], [-0.028, 1.764, -10.278], [1.559, 6.19, -9.874], [-0.014, 8.915, -9.876], [-1.527, 6.227, -9.797], [1.53, 0.916, -9.694], [0.016, 3.537, -9.694], [3.069, 3.549, -9.657], [-0.008, 8.894, -7.926], [1.543, 6.207, -7.926], [-1.533, 6.222, -7.896], [-3.079, 8.89, -7.827], [0.004, 3.549, -7.826], [3.069, 3.549, -7.804], [1.532, 7.992, -7.311], [0.005, 5.34, -7.269], [-1.527, 7.996, -7.27], [3.066, 5.338, -7.238], [0.002, 10.647, -7.238], [1.534, 2.664, -7.2], [-3.077, 5.329, -5.378], [-1.529, 7.993, -5.359], [-1.544, 2.672, -5.342], [0.004, 5.338, -5.359], [0.004, -0.009, -5.342], [1.536, 2.664, -5.323], [0.005, 8.875, -4.725], [1.544, 0.881, -4.719], [1.536, 6.225, -4.725], [-1.54, 6.216, -4.736], [3.081, 3.555, -4.716], [-0.004, 3.561, -4.719], [0.0, 8.882, -2.831], [1.538, 0.888, -2.831], [1.538, 6.217, -2.831], [-1.538, 6.217, -2.831], [3.077, 3.553, -2.831], [0.0, 3.553, -2.831], [-1.538, 9.77, -2.204], [0.0, 1.776, -2.204], [0.0, 7.105, -2.204], [-3.077, 7.105, -2.204], [1.538, 4.441, -2.204], [-1.538, 4.441, -2.204], [-1.538, 9.77, -0.317], [0.0, 1.776, -0.317], [0.0, 7.105, -0.317], [-3.077, 7.105, -0.317], [1.538, 4.441, -0.317], [-1.538, 4.441, -0.317], [-3.077, 5.329, 0.307], [-1.538, 7.993, 0.307], [-1.538, 2.664, 0.307], [0.0, 5.329, 0.307], [0.0, 0.0, 0.307], [1.538, 2.664, 0.307], [-3.077, 5.329, 2.2], [-1.538, 7.993, 2.2], [-1.538, 2.664, 2.2], [0.0, 5.329, 2.2], [0.0, 0.0, 2.2], [1.538, 2.664, 2.2], [-1.538, 9.77, 2.831], [0.0, 1.776, 2.831], [0.0, 7.105, 2.831], [-3.077, 7.105, 2.831], [1.538, 4.441, 2.831], [-1.538, 4.441, 2.831], [-1.538, 9.77, 4.713], [-0.002, 1.775, 4.72], [0.002, 7.103, 4.713], [-3.074, 7.104, 4.715], [1.534, 4.436, 4.719], [-1.539, 4.437, 4.72], [-0.0, 8.879, 5.335], [1.542, 0.89, 5.343], [1.538, 6.21, 5.349], [-1.533, 6.216, 5.344], [3.072, 3.553, 5.348], [-0.004, 3.548, 5.364], [-0.002, 8.877, 7.213], [1.535, 6.208, 7.231], [3.07, 3.55, 7.23], [-1.532, 6.217, 7.225], [1.544, 0.889, 7.225], [-0.007, 3.544, 7.257], [0.003, 0.003, 7.82], [-3.07, 5.325, 7.822], [-1.54, 7.989, 7.861], [0.0, 5.322, 7.878], [1.536, 2.663, 7.878], [3.061, 5.317, 7.894], [-4.568, 7.985, 9.689], [-3.057, 5.369, 9.692], [-1.534, 7.992, 9.761], [0.025, 5.349, 9.775], [1.571, 2.669, 9.776], [3.055, 5.312, 9.801], [0.036, 8.9, 10.294], [-3.07, 8.865, 10.414], [-1.545, 6.224, 10.416], [3.151, 3.508, 10.42], [1.54, 6.299, 10.421], [-0.017, 3.538, 10.428], [-1.354, 4.548, 12.132], [0.19, 1.873, 12.134], [0.289, 9.058, 12.169], [2.821, 2.689, 12.251], [0.666, 6.425, 12.251], [-1.978, 7.734, 12.689], [1.695, 4.53, 13.827], [1.68, 1.797, 14.427], [-0.68, 5.881, 14.425], [1.257, 7.901, 14.45], [-0.219, 10.458, 14.454], [-0.669, 3.164, 15.1], [-1.703, 7.897, 15.963], [0.57, 1.217, 16.68], [-1.734, 5.21, 16.678], [0.996, 5.796, 16.681], [2.443, 3.288, 16.686], [0.511, 9.175, 17.382], [-0.481, 3.273, 18.255], [1.765, 7.242, 18.944], [4.082, 3.232, 18.946], [-2.404, 9.149, 18.954], [-0.968, 6.66, 18.954], [1.734, 4.551, 19.665], [-3.9, 6.627, 20.521]]}, "structure_relaxed_in_r2scan": {"lattice_angstrom": [[4.615, 2.664, 0.0], [-4.615, 7.993, 0.0], [-0.135, 1.695, 36.051]], "species": ["Hf", "Hf", "Si", "Si", "Hf", "Hf", "Si", "Si", "Si", "Hf", "Hf", "Si", "Si", "Si", "Si", "Si", "Si", "C", "C", "C", "C", "C", "C", "Si", "Si", "Si", "Si", "Si", "Si", "C", "C", "C", "C", "C", "C", "Si", "Si", "Si", "Si", "Si", "Si", "C", "C", "C", "C", "C", "C", "Si", "Si", "Si", "Si", "Si", "Si", "C", "C", "C", "C", "C", "C", "Si", "Si", "Si", "Si", "Si", "Si", "C", "C", "C", "C", "C", "C", "Si", "Si", "Si", "Si", "Si", "Si", "C", "C", "C", "C", "C", "C", "Si", "Si", "Si", "Si", "Si", "Si", "C", "C", "C", "C", "C", "C", "Si", "Si", "Si", "Si", "Si", "Si", "C", "C", "C", "C", "C", "C", "Si", "Si", "Si", "Si", "Si", "Si", "C", "C", "C", "C", "C", "C", "Hf", "Hf", "Si", "Si", "Si", "Hf", "Hf", "Si", "Si", "Hf", "Hf", "Hf", "Hf", "Si", "Si", "Hf", "Hf", "Hf", "Hf", "Si", "Si", "Hf", "Hf", "Hf", "Hf"], "cartesian_positions_angstrom": [[0.356, 0.266, -14.893], [-1.132, 2.842, -14.894], [-1.55, 8.915, -14.818], [0.791, 4.86, -14.818], [-1.576, 6.197, -14.178], [2.042, 2.957, -13.165], [-0.455, 4.268, -12.666], [-2.686, 8.131, -12.666], [-0.286, 1.614, -12.592], [-0.032, 8.895, -12.517], [1.534, 6.184, -12.517], [0.001, 7.106, -10.47], [1.575, 4.318, -10.43], [2.988, 1.871, -10.43], [-3.034, 7.165, -10.4], [-1.466, 4.449, -10.4], [-0.028, 1.761, -10.285], [1.559, 6.182, -9.879], [-0.021, 8.918, -9.879], [-1.521, 6.228, -9.792], [1.535, 0.912, -9.696], [0.018, 3.54, -9.696], [3.081, 3.556, -9.633], [-0.01, 8.896, -7.926], [1.546, 6.203, -7.926], [-1.528, 6.224, -7.898], [-3.074, 8.891, -7.834], [0.009, 3.551, -7.834], [3.072, 3.551, -7.799], [1.535, 7.992, -7.309], [0.008, 5.34, -7.262], [-1.526, 7.995, -7.261], [3.071, 5.341, -7.23], [0.008, 10.648, -7.23], [1.535, 2.664, -7.195], [-3.078, 5.328, -5.379], [-1.53, 7.994, -5.359], [-1.544, 2.673, -5.342], [0.005, 5.337, -5.359], [0.004, -0.008, -5.342], [1.536, 2.664, -5.325], [0.005, 8.876, -4.722], [1.543, 0.883, -4.715], [1.536, 6.225, -4.722], [-1.541, 6.216, -4.735], [3.081, 3.555, -4.714], [-0.003, 3.56, -4.715], [0.0, 8.882, -2.831], [1.538, 0.888, -2.831], [1.538, 6.217, -2.831], [-1.538, 6.217, -2.831], [3.077, 3.553, -2.831], [0.0, 3.553, -2.831], [-1.538, 9.77, -2.204], [0.0, 1.776, -2.204], [0.0, 7.105, -2.204], [-3.077, 7.105, -2.204], [1.538, 4.441, -2.204], [-1.538, 4.441, -2.204], [-1.538, 9.77, -0.317], [0.0, 1.776, -0.317], [0.0, 7.105, -0.317], [-3.077, 7.105, -0.317], [1.538, 4.441, -0.317], [-1.538, 4.441, -0.317], [-3.077, 5.329, 0.307], [-1.538, 7.993, 0.307], [-1.538, 2.664, 0.307], [0.0, 5.329, 0.307], [0.0, 0.0, 0.307], [1.538, 2.664, 0.307], [-3.077, 5.329, 2.2], [-1.538, 7.993, 2.2], [-1.538, 2.664, 2.2], [0.0, 5.329, 2.2], [0.0, 0.0, 2.2], [1.538, 2.664, 2.2], [-1.538, 9.77, 2.831], [0.0, 1.776, 2.831], [0.0, 7.105, 2.831], [-3.077, 7.105, 2.831], [1.538, 4.441, 2.831], [-1.538, 4.441, 2.831], [-1.535, 9.772, 4.714], [0.001, 1.778, 4.721], [0.004, 7.105, 4.714], [-3.072, 7.108, 4.717], [1.537, 4.44, 4.72], [-1.536, 4.44, 4.721], [0.002, 8.882, 5.335], [1.544, 0.894, 5.343], [1.541, 6.214, 5.346], [-1.53, 6.218, 5.344], [3.076, 3.556, 5.346], [-0.001, 3.552, 5.361], [0.005, 8.884, 7.216], [1.542, 6.215, 7.232], [3.077, 3.556, 7.232], [-1.528, 6.224, 7.229], [1.55, 0.893, 7.229], [-0.0, 3.552, 7.258], [0.009, 0.006, 7.823], [-3.066, 5.332, 7.824], [-1.53, 7.998, 7.86], [0.007, 5.33, 7.875], [1.544, 2.669, 7.876], [3.066, 5.322, 7.887], [-4.557, 7.989, 9.7], [-3.05, 5.38, 9.7], [-1.523, 8.001, 9.764], [0.031, 5.349, 9.777], [1.572, 2.68, 9.777], [3.067, 5.322, 9.798], [0.045, 8.906, 10.314], [-3.058, 8.88, 10.407], [-1.53, 6.232, 10.407], [3.156, 3.515, 10.424], [1.546, 6.303, 10.424], [-0.014, 3.544, 10.421], [-1.354, 4.556, 12.157], [0.194, 1.876, 12.157], [0.291, 9.05, 12.195], [2.804, 2.713, 12.258], [0.677, 6.398, 12.258], [-1.996, 7.726, 12.718], [1.7, 4.533, 13.866], [1.679, 1.787, 14.448], [-0.688, 5.887, 14.448], [1.259, 7.896, 14.455], [-0.223, 10.462, 14.456], [-0.653, 3.174, 15.085], [-1.734, 7.879, 15.974], [0.551, 1.206, 16.705], [-1.756, 5.201, 16.704], [0.971, 5.79, 16.693], [2.425, 3.272, 16.693], [0.48, 9.157, 17.403], [-0.497, 3.264, 18.267], [1.746, 7.225, 18.94], [4.055, 3.226, 18.94], [-2.434, 9.148, 18.966], [-0.985, 6.638, 18.966], [1.72, 4.544, 19.688], [-3.946, 6.602, 20.538]]}}], "notes_on_the_results": {"notes": ["the search could add or remove atoms at the chemical potentials given, as if from a reservoir, and the interface energy includes what that gained; had the two crystals been their only source, with pure elements left over, the same cells would give 1.74 J/m², or less if those elements reacted in turn"]}, "run_times": ["structure search with the learned potential PET-MAD, 4 runs (74 to 156 atoms): 387 to 928 s each on 16 vCPUs (AMD EPYC).", "r²SCAN relaxation in our DFT code, 2 runs (74 to 144 atoms): 211 to 291 s each on 16 vCPUs (Intel Xeon).", "r²SCAN single point in our DFT code (74 atoms): 348 s on 16 vCPUs (Intel Xeon).", "r²SCAN single point in our DFT code (144 atoms): 167 s on 16 vCPUs (Intel Xeon)."]}